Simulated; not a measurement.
{"formula": "Y2Ge2O7", "space_group": "Fd-3m", "property": "point defect", "of": {"defect": "Zr on Y's site"}, "method": {"name": "HSE06 supercell at one k-point, with the atoms held where r²SCAN left them after a search in PBEsol, and corrected for its size", "program": "VASP 6.6.1, with our DFT code for the band gap and the permittivities, and pydefect 0.10.1 for the correction", "known_error": "Twenty donors' levels were 0.13 eV from measured ones on average, but the eight deeper than 0.1 eV were 0.3 off and the worst 1.2."}, "notes": ["Charges from +1 to −1 were calculated, in a supercell of 88 atoms whose images lie 9.9 Å apart. There, at one mean-value k-point, away from Γ, VASP relaxed ten defect structures with PBEsol, and then, with r²SCAN, the best at each charge that the defect held. A relaxation stops, often at its first step in the second functional, once it is predicted to gain under 4 meV more in the first or 8 meV in the second, and that gain is counted. One that runs out of steps may have up to 50 meV left. The size correction (after Kumagai and Oba) uses a static permittivity of 16.7.", "Only the nearest neighbours are listed, so longer bonds may be left out.", "The remaining notes are on the crystal's structure and ground state.", "The gap in r²SCAN is typically 20 to 30% too narrow, by our tests."], "caution": "Some of these results are doubtful; see the notes after them.", "values": {"host_band_gap_eV": 5.19, "stable_charges": [1, 0], "further_charges_may_be_stable": true, "transition_levels": [{"charges": "+1/0", "above_valence_band_eV": null, "below_conduction_band_eV": null}]}, "structure": {"origin_choice": 2, "cell": {"a": 9.915}, "sites": [["Y", "16c", 0, 0, 0], ["Ge", "16d", 0.5, 0.5, 0.5], ["O", "8a", 0.125, 0.125, 0.125], ["O", "48f", 0.4236, 0.125, 0.125]], "relaxed_in": "r²SCAN", "starting_structure": "a calculated one from the Materials Project"}, "ground_state": {"method": "r²SCAN", "program": "our DFT code", "energy_above_hull_meV_per_atom": 0, "magnetic_order": "none"}, "notes_on_the_results": {"notes": ["VASP then ran HSE06 on two of the defect's structures and on the perfect cell, with the atoms held. Those are the states that were stable in r²SCAN or might become so, with any other spin that lay lowest in PBEsol but that neither of the two could hold, and the hybrid hasn't tested any other charge. The valence-band top is the perfect cell's highest level, moved by r²SCAN's step from its k-point to the true top, and the gap of 5.2 eV is HSE06's by our DFT code.", "As the Fermi level rises through the gap, the defect's charge goes from +1 to 0. (+1/0) isn't settled: at a charge of 0, the study in r²SCAN, with self-interaction taken out, traps its electron, and the hybrid binds it less than that study does, and by under 0.6 eV if at all, on a structure from that study. It isn't known whether the defect can turn negative.", "Counting from the valence-band top, the study from r²SCAN's energies, in the same gap, has (+1/0) at 4.50 eV. That study's energy at a charge of 0 isn't plain r²SCAN's, whose self-interaction tends to spread a carrier. The trapped electron's energy is taken from its orbital, as calculated in the same structure without that carrier.", "At a charge of +1, it has 8 O at 2.03 to 2.40 Å, where Y had 8 O at 2.15 to 2.46 Å.", "With self-interaction taken out, the study in r²SCAN traps an electron 0.68 eV from the conduction-band bottom, at a charge of 0. Methods can differ by half an eV or more on such a carrier, even on one structure.", "Where Zr has a partly filled d or f shell, its levels are less sure, since its structures and spins come from semilocal functionals, and a hybrid too can misplace such a shell. At a charge of −1 the extra electrons spread widely from each of the search's usual starting structures that settled in PBEsol, whose conduction band lies too low. So four distorted starting structures were relaxed again at a k-point where that band lies 0.86 eV higher. None gave a settled structure with those electrons localised in the gap. A DX centre isn't ruled out.", "These further numbers aren't settled. A state at a charge of 0 isn't counted, since a carrier is bound less than in r²SCAN with its self-interaction taken out. If it is counted, then by HSE06's own states, at +1 and 0, (+1/0) lies 0.23 eV below the conduction-band bottom.", "No starting structure put a second electron into the first one's distortion, so a state with two may lie lower than any here, which would deepen its level or add one.", "HSE06 often makes so wide a gap too narrow, by a few tenths of an eV or, in the widest, by over 2 eV, so levels may lie further from one edge or both than is given, and one just inside the true gap may be missed."]}, "run_times": {"this_property": ["Our DFT code, r²SCAN single point (22 atoms, 4×4×4 k-mesh): 6 s on 4 vCPUs (Intel Xeon 6975P-C).", "Our DFT code, HSE06 single point with band energies, 2 runs (22 atoms, 3×3×3 k-mesh, bands at 1 k-point): 18 to 24 s each on 16 vCPUs (AMD EPYC).", "Our DFT code, r²SCAN single point with band energies (22 atoms, 4×4×4 k-mesh, bands at 4 k-points): 7 s on 4 vCPUs (Intel Xeon 6975P-C).", "Our DFT code, r²SCAN DFPT Γ-point phonons, permittivity and Born charges with their ground state (22 atoms, 4×4×4 k-mesh, further k-points of its own for the field's response): 7.3 min on 4 vCPUs (AMD EPYC 7R43).", "pydefect, finite-size charge corrections, 15 runs: 2 to 6 s each on 4 vCPUs (AMD EPYC), summing to 42 s.", "Its runs, timed or not, include those on the perfect crystal, and the semilocal search for the defect's structures."]}}